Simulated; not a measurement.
{"formula": "LaF3", "space_group": "Pnma", "property": "orbital make-up of the electronic states", "method": {"name": "r²SCAN, with Löwdin's projections of the states", "program": "our DFT code", "known_error": "In our tests on 61 crystals, our DFT code and VASP agreed within 0.05 eV on a centre and 1 point on a share nine times in ten, but another choice of orbitals often changes a share by 10 to 60% of itself, and typically moves a centre by 0.1 eV, or by 0.3 for an early metal's d and 0.7 for a metal's p."}, "notes": ["Our DFT code projects the states on free atoms' orbitals, made orthogonal by Löwdin's method, and our own script averages over energy, so counts and shares are approximate.", "A shell's centre is the mean energy of the middle 80% of its filled states, over all its element's atoms, and its marks are the means around their 10% and 90% points. Its count includes its share of the bonds, so a formally empty shell has one too.", "What a shell has below the lowest energy that is counted, as in the 2s bands of N, O and F, is left out, so its count can be short.", "Energies are from the valence-band top, and states are counted down to −12 eV. A shell may have gaps between its marks, so its centre is a mean and needn't be a level. Weight in a distant band can pull a mark far out, and the centre too.", "The shares of the highest filled and the lowest empty state are means over any states that are degenerate with them. Those within 0.3 eV can differ, since a flatter band nearby can outweigh that state.", "The rest of the states lies in shells that aren't named, such as most elements' outer s, or in no orbital, as between the atoms. Most metals' empty p shells aren't projected on, so their neighbours' counts and shares take in part of that weight.", "The d shell of La is wide enough to take in part of the neighbours' states, so its weight in the filled states can be too high.", "The f shell of La is empty in the free atom, so its count is mixed in from other states, and its weight in the filled states depends much on the projection.", "r²SCAN puts the empty f levels of La too low, so their share of the lowest empty states can be too high.", "The remaining notes are on the crystal's structure and ground state.", "The gap of a halide in r²SCAN is typically 25 to 35% too narrow, by our tests."], "caution": "The crystal's structure or ground state is in some doubt; see the notes after the results.", "values": {"filled_shells": {"La 5d": {"electrons_per_atom": 0.9, "centre_eV": -1.96, "lower_mark_eV": -2.6, "upper_mark_eV": -1.0}, "La 4f": {"electrons_per_atom": 0.2, "centre_eV": -1.24, "lower_mark_eV": -2.1, "upper_mark_eV": -0.4}, "F 2p": {"electrons_per_atom": 5.5, "centre_eV": -1.15, "lower_mark_eV": -2.3, "upper_mark_eV": -0.2}}, "shares_within_0.3_eV_of_the_valence_band_top_percent": {"F 2p": 98, "the rest": 2}, "shares_within_0.3_eV_of_the_conduction_band_bottom_percent": {"La 4f": 97, "La 5d": 1, "F 2p": 1}, "shares_of_the_highest_filled_state_percent": {"F 2p": 95, "La 5d": 1, "the rest": 4}, "shares_of_the_lowest_empty_state_percent": {"La 4f": 98, "La 5d": 1, "F 2p": 1}}, "structure": {"cell": {"a": 6.995, "b": 7.32, "c": 4.468}, "sites": [["La", "4c", 0.1372, 0.25, 0.0576], ["F", "4c", 0.4847, 0.25, 0.9366], ["F", "8d", 0.1648, 0.5694, 0.9091]], "relaxed_in": "r²SCAN", "starting_structure": "a guess, made by putting other elements into another crystal's structure, and relaxing or resizing it with learned potentials"}, "ground_state": {"method": "r²SCAN", "program": "our DFT code", "energy_above_hull_meV_per_atom": 12, "magnetic_order": "none"}, "notes_on_the_results": {"notes": ["The remaining notes are on the crystal's structure and ground state.", "The crystal lies 12 meV per atom above another structure of this formula, a measured one (COD 9017319) in space group P-3c1."]}, "run_times": {"this_property": ["Our DFT code, r²SCAN single point with density of states (16 atoms, 96 k-points, 832-point k-mesh for the density of states): 21 s on 16 vCPUs (AMD EPYC)."]}}